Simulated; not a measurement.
{"formula": "RbSeO3F", "space_group": "Pnma", "property": "spin–orbit splittings at the band edges", "method": {"name": "r²SCAN with spin–orbit coupling", "program": "dft", "known_error": "In our tests on 11 semiconductors with no atom heavier than tellurium, r²SCAN's split-off energies were typically 5% under the measured ones (in Carrier and Wei, arXiv:cond-mat/0403409), while its gaps are usually too narrow, and its spin splittings have had only one test against measurement (Sakano et al., arXiv:1205.3005)."}, "notes": ["The bands, and so the gap, were made self-consistent with spin–orbit coupling, with no atom moved.", "The crystal has an inversion, which with time reversal keeps every level twofold, so no band's spins are split.", "Coordinates of k are in the reciprocal axes of the conventional cell.", "The remaining notes are on the crystal's structure and ground state.", "The gap in r²SCAN is typically 20 to 30% too narrow, by our tests."], "caution": "The crystal's structure or ground state is in some doubt; see the notes after the results.", "structure": {"cell": {"a": 8.395, "b": 6.703, "c": 7.56}, "sites": [["Rb", "4c", 0.1593, 0.25, 0.1738], ["Se", "4c", 0.082, 0.25, 0.692], ["O", "4c", 0.4533, 0.25, 0.9655], ["O", "8d", 0.0986, 0.048, 0.8067], ["F", "4c", 0.2642, 0.25, 0.572]], "relaxed_in": "r²SCAN", "starting_structure": "a guess, made by putting other elements into another crystal's structure, and relaxing or resizing it with learned potentials"}, "values": {"r²SCAN_gap_without_the_coupling_eV": 4.34, "r²SCAN_gap_with_the_coupling_eV": 4.34, "valence_top_at": "near k = (0, 0, 0.33)", "conduction_bottom_at": "Γ", "valence_spin_splitting_meV": 0, "valence_spin_splitting_coefficient_α_eV_Å": 0, "conduction_spin_splitting_meV": 0, "conduction_spin_splitting_coefficient_α_eV_Å": 0}, "ground_state": {"method": "r²SCAN", "program": "dft", "energy_above_hull_meV_per_atom": 0, "magnetic_order": "none"}, "notes_on_the_results": {"notes": ["Without the coupling, neither edge is a threefold level that lies clear of the other bands, so no split-off energy is given.", "The remaining notes are on the crystal's structure and ground state.", "The crystal's relaxation moved far from the starting structure."]}, "run_times": {"this_property": ["r²SCAN+SOC single point with band energies (24 atoms, 24 k-points, with a search for the band edges over many further k-points): 45 s on 16 vCPUs (Intel Xeon)."]}}